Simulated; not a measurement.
{"formula": "La2Au4GaSi3", "space_group": "P-4m2", "property": "plasma frequency and Fermi velocity", "method": {"name": "r²SCAN", "program": "The DFT code and BoltzTraP2 26.3.1", "known_error": "In our tests on 28 metals, its plasma frequencies missed the measured ones by 13% in the median and were mostly too high, most of all in the magnets Fe and FeSn, at 1.7 and 2.6 times the measured."}, "notes": ["BoltzTraP2 interpolated the bands from 660 irreducible k-points. The sums over the Fermi surface are at 300 K, without spin–orbit coupling. The plasma frequency is Drude's, unscreened. All electrons are taken to have one mean free path λ, which isn't calculated. Correlations that make electrons heavier are left out."], "structure": {"cell": {"a": 4.381, "c": 10.375}, "sites": [["La", "2g", 0, 0.5, 0.2477], ["Au", "1a", 0, 0, 0], ["Au", "1b", 0.5, 0.5, 0], ["Au", "2g", 0, 0.5, 0.6306], ["Ga", "1c", 0.5, 0.5, 0.5], ["Si", "1d", 0, 0, 0.5], ["Si", "2g", 0, 0.5, 0.8682]], "relaxed_in": "r²SCAN", "starting_structure": "a calculated one from the Alexandria database"}, "values": {"plasma_frequency_eV": 4.8, "rms_fermi_velocity_1e5_m_per_s": 7.03, "resistivity_times_mean_free_path_1e-16_ohm_m2": 16.0, "lowest_plasma_frequency_eV": 3.64, "highest_plasma_frequency_eV": 5.28, "resistivity_times_mean_free_path_along_best_axis_1e-16_ohm_m2": 13.4, "resistivity_times_mean_free_path_along_worst_axis_1e-16_ohm_m2": 26.0}, "ground_state": {"method": "r²SCAN", "program": "dft", "energy_above_hull_meV_per_atom": 0, "magnetic_order": "none"}, "notes_on_the_results": {"notes": ["The plasma frequency is 5.28 eV in the ab plane and 3.64 along c, with a root mean square of 4.80. On their own k-mesh, these sums have 0.36 states per eV and atom at the Fermi level.", "The resistivity times λ is 13.4 × 10⁻¹⁶ Ω m² in the ab plane and 26.0 along c, with a harmonic mean of 16.0."]}, "run_times": {"this_property": ["r²SCAN single point with band energies (10 atoms, 256 k-points, bands at 50 k-points): 33 s on 4 vCPUs (AMD EPYC).", "r²SCAN single point with band energies, 6 runs (10 atoms, 256 k-points): from 14 s (bands at 115 k-points) to 37 s (bands at 660 k-points) on 16 vCPUs (AMD EPYC), summing to 2.8 min.", "BoltzTraP2, band interpolation and Boltzmann transport, 4 runs (10 atoms, 5 bands): from 6 s (50 irreducible k-points) to 13 s (660 irreducible k-points) on 4 vCPUs (AMD EPYC), summing to 35 s.", "Together these used 49 vCPU-minutes."]}}